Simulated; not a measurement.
{"formula": "Ba5Y2Al2ZrO13", "space_group": "P6_3/mmc", "property": "electric field gradients and quadrupole couplings", "method": {"name": "r²SCAN", "program": "dft", "known_error": "In our tests on 74 crystals, 83 quadrupole couplings of various elements lay typically 10% from the measured ones, and within 25% four times in five, though small ones can be far off."}, "notes": ["The gradients are for atoms at rest. Vzz is the tensor's principal value of largest size. A coupling is the size of eQVzz/h, for the isotope's tabulated quadrupole moment Q (Stone, IAEA, INDC(NDS)-0833, 2021). A site's number counts its element's sites in the structure's order.", "The remaining notes are on the crystal's structure and ground state.", "The gap in r²SCAN is typically 20 to 30% too narrow, by our tests."], "structure": {"cell": {"a": 5.976, "c": 25.048}, "sites": [["Ba", "2c", "1/3", "2/3", 0.25], ["Ba", "4e", 0, 0, 0.137], ["Ba", "4f", "1/3", "2/3", 0.5412], ["Y", "4f", "1/3", "2/3", 0.104], ["Al", "4f", "1/3", "2/3", 0.6812], ["Zr", "2a", 0, 0, 0], ["O", "2d", "1/3", "2/3", 0.75], ["O", "12k", 0.1621, 0.3242, 0.05], ["O", "12k", 0.4943, 0.9886, 0.6585]], "relaxed_in": "r²SCAN", "starting_structure": "a calculated one from the Materials Project"}, "values": {"sites": {"Ba1": {"Vzz_1e21_V_per_m2": -21.9, "asymmetry": 0.0, "isotope": "137Ba", "quadrupole_coupling_size_MHz": 125, "highest_NQR_line_MHz": 62.6}, "Ba2": {"Vzz_1e21_V_per_m2": 9.54, "asymmetry": 0.0, "isotope": "137Ba", "quadrupole_coupling_size_MHz": 54.4, "highest_NQR_line_MHz": 27.2}, "Ba3": {"Vzz_1e21_V_per_m2": 5.69, "asymmetry": 0.0, "isotope": "137Ba", "quadrupole_coupling_size_MHz": 32.4, "highest_NQR_line_MHz": 16.2}, "Y": {"Vzz_1e21_V_per_m2": -3.91, "asymmetry": 0.0}, "Al": {"Vzz_1e21_V_per_m2": -0.056, "asymmetry": 0.0, "Vzz_axis": "along c (towards a neighbouring O)", "isotope": "27Al", "quadrupole_coupling_size_MHz": 0.198, "highest_NQR_line_MHz": 0.059}, "Zr": {"Vzz_1e21_V_per_m2": -3.42, "asymmetry": 0.0, "isotope": "91Zr", "quadrupole_coupling_size_MHz": 14.6, "highest_NQR_line_MHz": 4.37}, "O1": {"Vzz_1e21_V_per_m2": 1.28, "asymmetry": 0.0, "isotope": "17O", "quadrupole_coupling_size_MHz": 0.794, "highest_NQR_line_MHz": 0.238}, "O2": {"Vzz_1e21_V_per_m2": -2.44, "asymmetry": 0.05, "isotope": "17O", "quadrupole_coupling_size_MHz": 1.51, "highest_NQR_line_MHz": 0.453}, "O3": {"Vzz_1e21_V_per_m2": -0.8, "asymmetry": 0.06, "isotope": "17O", "quadrupole_coupling_size_MHz": 0.494, "highest_NQR_line_MHz": 0.148}}}, "ground_state": {"method": "r²SCAN", "program": "dft", "energy_above_hull_meV_per_atom": 15, "magnetic_order": "none"}, "notes_on_the_results": {"notes": ["By Löwdin's projections, Al's p orbital along the axis of Vzz holds 0.44 electrons, and the two across it 0.45 each on average. These counts move charge from anions to cations, so they compare only between sites with like neighbours, and to about 0.03 electron. In our tests an imbalance of under 0.2 electron followed the gradient poorly."]}, "run_times": {"this_property": ["r²SCAN single point with electric field gradients (46 atoms, 98 k-points): 23 s on 16 vCPUs (AMD EPYC).", "r²SCAN single point (46 atoms, 98 k-points): 31 s on 16 vCPUs (AMD EPYC).", "Together these used 14 vCPU-minutes."]}}